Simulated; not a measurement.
{"step": "MoO(OH)Cl2* → MoO2Cl2* + H*", "face": "Mo(111)", "about": "Part of a network of reactions for the thermal atomic layer deposition of Mo on itself. The slab was cut from the crystal at rev-vdW-DF2's lattice (a = 3.149 Å), and is 9.7 Å thick, with its lowest 50% of atoms held. In rev-vdW-DF2 its surface energy is 8% above that of the lowest face that was tried, (110). In rev-vdW-DF2's tests of this slab with Cl, CO and an adatom, a finer k-mesh than the energies' moved an energy of adsorption by up to 0.03 eV (1.5%), a wider cell (where the site was the same) by 0.010 eV (0.6%), and more held layers by 0.06 eV (3.7%), where the percentages are of those energies' mean size.", "method": "Plane-wave PAW DFT in our DFT code. rev-vdW-DF2 made the structures and vibrations, from starts that learned potentials proposed, and r²SCAN+rVV10, optB88-vdW and RPBE are single points on those structures. optB88-vdW is close kin to rev-vdW-DF2, so their agreement shows little, and RPBE has no dispersion, so it binds large fragments too weakly. A star marks what is adsorbed. Each fragment is alone in its cell on a clean face, where a film that grows is crowded and rough. Energies are electronic, with no zero-point energy unless they say so. The slab is Mo84, with its lowest 42 atoms held, in a cell of 1.20 nm² by 25 Å, with a dipole correction. Its k-mesh is 2×2 shifted for structures and 3×3 shifted for energies, which are extrapolated from a Gaussian smearing of 0.2 eV. Each energy had a search for lower electronic states. rev-vdW-DF2's also tested for a magnet, and the other methods have spin only where it found one. Wavenumbers are with the slab held still, so by the reduced mass the stretch of a bond to one of its atoms is too low, by up to about half where that atom is much the lighter. Reactants and products are each at their lowest found, and apart, from runs that aren't among those timed here. For a metal complex that any cycle doses, a whole silane, H2, O2, O3 and N2O, that is only among the forms in which it lands from the gas. Atoms count as bonded within 1.22 times the sum of their covalent radii plus 0.1 Å, and hollows of different stacking aren't told apart.", "search": "The learned potential PET-MAD began 18 scans and 40 guesses with the bonds half made, and refined the lowest, which it also tried at 24 other places. Another learned potential climbed from 32 copies of the lowest tops. DFT tried 2 of the lowest paths, and a lower one may exist. Moves between sites and conformers are taken to be faster than the step. One calculator jumped between all these structures, which is the likely cause of any warning on its trajectory's energy.", "known_errors": ["Against 15 barriers of small molecules on Ru, Rh, Ir and NiAl, derived from measurements (three are those of functionals that match molecular beams, one of them RPBE), the mean absolute error was 0.41 eV (46% of the mean size) in rev-vdW-DF2, 0.50 (55%) in r²SCAN+rVV10, 0.35 (39%) in optB88-vdW and 0.16 (18%) in RPBE. On average rev-vdW-DF2 put the 7 from the gas 0.56 eV (77%) too low, the 5 splittings on the surface 0.29 eV (31%) too low and the 3 recombinations 0.28 eV (22%) too high. In rev-vdW-DF2, 29 differences between them of over 0.2 eV (0.87 on average) were 58% off, and 86% had the right sign. So rev-vdW-DF2 missed our pass mark (0.2 eV and 25%, with differences under 50% off and 85% right in sign). RPBE met it. Trends between faces are barely tested. No measured case had a halogen, a precursor or a large ligand, or was on Mo or a silicide.", "In all 26 whole reactions that were checked against tabulated enthalpies (of metal halides, carbonyls and RuO₄), all four methods put the way from the gaseous precursor to the film too far uphill, by a mean 1.6 to 1.9 eV a molecule (47% to 57% of the mean size). Their spread doesn't show this error, and how it's shared among the steps is unknown.", "A random 162 steps were searched again on PET-MAD alone, about three times as hard and from another seed. In rev-vdW-DF2 its top was over 0.1 eV lower (about 14% of a typical barrier) in 24, and that much higher in 11. Only 10 of the lower ones were converged saddles that lead to the products, and those were at most 0.5 eV lower.", "As a test of the program alone, VASP made r²SCAN+rVV10 single points on the same structures for 1099 steps of smaller fragments without spin. Its barriers differed from our DFT code's by a mean 0.004 eV (0.6% of their mean size), and by at most 0.03."], "outcome": "The top is a saddle that was converged on DFT's forces, with a negative curvature along its mode. DFT relaxations from its two sides gave the structures before and after it. Those could stop at 0.05 eV/Å, so either may be a shelf and no true minimum.", "top_above_the_reactants_eV": {"rev-vdW-DF2": 0.88, "r²SCAN+rVV10": 1.02, "optB88-vdW": 0.92, "RPBE": 0.93, "range": "0.14 eV, 15% of their mean size (0.14 eV without RPBE)"}, "reaction_energy_eV": {"rev-vdW-DF2": -0.54, "r²SCAN+rVV10": -0.54, "optB88-vdW": -0.55, "RPBE": -0.54, "range": "0.01 eV, 2% of their mean size (0.01 eV without RPBE)", "signs": "agree"}, "rates": {"about": "By transition-state theory, at kT/h over the highest in free energy of the top and the two sides, with no tunnelling, diffusion or count of equivalent paths. Where two fragments meet, a constant is per site, and is to be multiplied by both coverages. The adsorbate's atoms vibrate harmonically on a rigid slab, with imaginary modes and those under 50 cm⁻¹ raised to that, which understates the entropy of what is loosely bound.", "°C": [200, 300, 400], "forward": {"rev-vdW-DF2_zero_point_change_to_the_top_eV": -0.16, "rev-vdW-DF2_prefactor_over_the_top_at_300_°C_per_s": "5.2e+12", "log10_rate_constant_per_s": {"rev-vdW-DF2": [5.0, 6.4, 7.3], "r²SCAN+rVV10": [3.6, 5.2, 6.3], "optB88-vdW": [4.6, 6.1, 7.1], "RPBE": [4.5, 6.0, 7.0], "range": [1.4, 1.2, 1.0], "range_without_RPBE": [1.4, 1.2, 1.0]}}, "backward": {"rev-vdW-DF2_zero_point_change_to_the_top_eV": -0.04, "rev-vdW-DF2_prefactor_over_the_top_at_300_°C_per_s": "7.2e+12", "log10_rate_constant_per_s": {"rev-vdW-DF2": [-1.9, 0.7, 2.5], "r²SCAN+rVV10": [-3.4, -0.5, 1.5], "optB88-vdW": [-2.4, 0.3, 2.2], "RPBE": [-2.3, 0.4, 2.2], "range": [1.5, 1.2, 1.0], "range_without_RPBE": [1.5, 1.2, 1.0]}}}, "in_rev-vdW-DF2": {"apart": {"MoO(OH)Cl2*": "Mo to 7 Mo; Cl to 2 Mo (×2); O to 1 Mo; O to 2 Mo", "MoO2Cl2*": "Mo to 7 Mo; Cl to 2 Mo (×2); O to 2 Mo; O to 1 Mo", "H*": "H to 2 Mo"}, "along_the_path": {"before": {"eV_against_the_top_on_the_structures_mesh": -0.74, "parting_O4–H5_Å": 0.98, "bonded": "Mo to 7 Mo; Cl to 2 Mo (×2); O to 1 Mo (×2)"}, "top": {"eV_against_the_top_on_the_structures_mesh": 0.0, "parting_O4–H5_Å": 1.28, "bonded": "Mo to 7 Mo; Cl to 2 Mo (×2); O to 2 Mo; H to 1 Mo; O to 1 Mo"}, "after": {"eV_against_the_top_on_the_structures_mesh": -1.2, "parting_O4–H5_Å": 2.47, "bonded": "Mo to 7 Mo; Cl to 2 Mo (×2); O to 2 Mo; H to 2 Mo; O to 1 Mo"}}, "at_the_top": {"bonds_to_the_slab_Å": {"Mo1–Mo(s)": [2.64, 2.76, 2.92, 2.97, 3.06, 3.06, 3.3], "Cl2–Mo(s)": [2.51, 2.56], "Cl3–Mo(s)": [2.58, 2.61], "O4–Mo(s)": [2.05, 2.37], "H5–Mo(s)": [1.95], "O6–Mo(s)": [1.87]}, "own_bonds_Å": {"Mo1–Cl2": 2.55, "Mo1–Cl3": 2.56, "Mo1–O4": 2.04, "Mo1–O6": 1.97}, "bader_charge_e": -2.02, "bader_charges_e": {"Mo1": 1.04, "Cl2": -0.58, "Cl3": -0.62, "O4": -1.02, "H5": 0.12, "O6": -0.96}, "work_function_eV": {"clean": 4.27, "with_it": 4.55}, "d_band_centre_of_the_bonded_atoms_when_clean_eV": -0.17, "largest_move_of_a_slab_atom_Å": 0.26, "wavenumbers_cm-1": "1439i 90 112 126 151 170 174 195 227 241 266 278 404 438 501 624 664 1303", "structure_Å": "Mo1 0.00 0.00 1.15; Cl2 1.63 -1.85 1.79; Cl3 1.97 1.48 1.85; O4 -1.52 1.34 1.42; H5 -2.75 1.01 1.24; O6 -1.28 -1.31 1.88; Mo(s) 0.12 0.11 -1.49; Mo(s) 1.81 2.10 -0.65; Mo(s) -2.42 0.58 -0.64; Mo(s) 0.92 -2.32 -0.63; Mo(s) -1.71 -1.93 0.17; Mo(s) -0.74 2.66 0.07; Mo(s) 2.71 -0.32 0.12"}}, "run_times": ["a search for a fragment's poses with the learned potential PET-MAD (90 atoms): 750 s on 16 vCPUs (AMD EPYC).", "a search for a step's saddles with the learned potential PET-MAD (90 atoms): 599 s on 16 vCPUs (Intel Xeon).", "rev-vdW-DF2 search for a saddle and its ends in our DFT code, with the learned potential PET-MAD choosing the steps, 2 runs (90 atoms): 551 to 2,351 s each on 16 vCPUs (AMD EPYC, Intel Xeon).", "rev-vdW-DF2 relaxation of a slab in our DFT code (84 atoms): 71 s on 16 vCPUs (Intel Xeon).", "rev-vdW-DF2 single point on a slab in our DFT code, with a search for lower electronic states, 3 runs (84 to 90 atoms): 55 to 929 s each on 16 vCPUs (AMD EPYC, Intel Xeon).", "r²SCAN+rVV10 single point on a slab in our DFT code, with a search for lower electronic states, 2 runs (84 to 90 atoms): 183 to 411 s each on 16 vCPUs (AMD EPYC, Intel Xeon).", "optB88-vdW single point on a slab in our DFT code, with a search for lower electronic states, 2 runs (84 to 90 atoms): 81 to 82 s each on 16 vCPUs (AMD EPYC, Intel Xeon).", "RPBE single point on a slab in our DFT code, with a search for lower electronic states, 2 runs (84 to 90 atoms): 139 to 168 s each on 16 vCPUs (Intel Xeon).", "searches for saddles and their ends with a learned potential, and not DFT (90 atoms): 16 s on one shared H100.", "rev-vdW-DF2 force constants of an adsorbate by finite differences in our DFT code (90 atoms): 1,946 s on 16 vCPUs (Intel Xeon)."]}